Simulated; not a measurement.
{"formula": "Ag2SO3", "space_group": "P2_1/c", "property": "dielectric response", "method": {"name": "r²SCAN perturbation theory, at 0 K", "program": "dft", "known_error": "In our tests against measurements, in r²SCAN, electronic permittivities under 5, in transition metals' compounds, were typically 10% off (4 crystals), and static ones under 20 were 4% off (85, mostly measured at room temperature)."}, "notes": ["The indices and the reflectance, at normal incidence, hold well below the gap and above the vibrations, and the polarisability is by Clausius and Mossotti's relation. A single permittivity is a mean over directions, and the single index and the reflectance follow from the mean electronic permittivity. The principal indices are listed lowest first, and the birefringence is their spread.", "Tensors have x along a and y in the plane of a and b, and a Born tensor is that of the atom at its site's listed position, with a row for each direction of the field. An element's sites are numbered in the structure's order.", "The listed frequencies are harmonic, at Γ and transverse, with each degenerate set given once. Stability away from Γ wasn't calculated.", "The remaining notes are on the crystal's structure and ground state.", "r²SCAN puts Cu's and Ag's filled d levels too high, so such a compound's gap is typically 0.8 to 1.5 eV too narrow, and can close."], "values": {"static_permittivity": 9.51, "electronic_permittivity": 4.25, "ionic_permittivity": 5.27, "refractive_index": 2.06, "principal_refractive_indices": [1.971, 2.096, 2.112], "birefringence": 0.141, "reflectance_below_the_gap": 0.12, "electronic_polarisability_Å3_per_formula_unit": 10.9, "static_permittivity_tensor": [[10.6, 0, 0.91], [0, 8.38, 0], [0.91, 0, 9.57]], "electronic_permittivity_tensor": [[3.96, 0, -0.18], [0, 4.46, 0], [-0.18, 0, 4.32]], "born_charges_e": [{"site": "Ag1", "mean": 1.3, "tensor": [[1.34, 0.18, 0.04], [0.03, 1.38, 0.01], [0.13, -0.01, 1.19]]}, {"site": "Ag2", "mean": 1.27, "tensor": [[1.26, 0.36, 0], [0.2, 1.22, 0.02], [-0.17, -0.08, 1.34]]}, {"site": "S", "mean": 2.51, "tensor": [[2.3, -0.92, 0.34], [-0.76, 2.19, 0.24], [0.24, -0.14, 3.05]]}, {"site": "O1", "mean": -1.69, "tensor": [[-1.72, -0.87, -0.06], [-0.44, -2.26, -0.03], [0.01, -0.1, -1.1]]}, {"site": "O2", "mean": -1.68, "tensor": [[-1.16, -0.19, 0.25], [-0.19, -1.27, -0.45], [0.64, 0.01, -2.61]]}, {"site": "O3", "mean": -1.71, "tensor": [[-2.01, 0.12, -0.57], [0, -1.26, -0.12], [-0.85, 0.04, -1.87]]}], "infrared_active_frequencies_cm-1": [43, 45, 52, 59, 60, 70, 74, 94, 98, 112, 123, 134, 144, 145, 172, 214, 224, 259, 269, 286, 288, 469, 470, 487, 487, 614, 617, 883, 897, 932, 940, 963, 1007], "permittivity_that_each_adds": [0.0, 0.02, 0.15, 0.01, 0.58, 0.41, 0.29, 0.64, 0.18, 0.14, 0.75, 0.39, 0.0, 0.55, 0.01, 0.18, 0.06, 0.07, 0.16, 0.09, 0.0, 0.0, 0.02, 0.02, 0.01, 0.06, 0.04, 0.11, 0.04, 0.0, 0.1, 0.18, 0.0], "other_optical_frequencies_cm-1": [45, 48, 50, 60, 62, 65, 71, 82, 85, 91, 101, 111, 117, 127, 141, 149, 159, 190, 211, 229, 248, 265, 301, 304, 473, 473, 489, 492, 616, 622, 899, 915, 935, 950, 957, 993], "highest_polar_longitudinal_frequency_cm-1": 1031}, "structure": {"cell": {"a": 4.603, "b": 8.01, "c": 10.276, "beta": 111.88}, "sites": [["Ag", "4e", 0.069, 0.0217, 0.2027], ["Ag", "4e", 0.3652, 0.1129, 0.5641], ["S", "4e", 0.313, 0.7076, 0.6201], ["O", "4e", 0.1644, 0.6238, 0.1281], ["O", "4e", 0.3086, 0.6944, 0.4721], ["O", "4e", 0.3462, 0.2196, 0.784]], "relaxed_in": "r²SCAN", "starting_structure": "a measured one from the Crystallography Open Database"}, "ground_state": {"method": "r²SCAN", "program": "dft", "energy_above_hull_meV_per_atom": 97, "magnetic_order": "none"}, "notes_on_the_results": {"notes": ["Of the 5.27 that the ions add to the mean permittivity, 0.75 comes from the vibration at 123 cm⁻¹ (kinetic energy 57% O, 28% Ag and 14% S), 0.64 from that at 94 cm⁻¹ (55% O, 29% Ag and 15% S) and 0.58 from that at 60 cm⁻¹ (86% Ag and 13% O). The lowest vibration that adds 0.1 or more is at 52 cm⁻¹ (92% Ag), and adds 0.15. The polar vibrations' mean frequency, weighted by what each adds and taken over inverse squares, is 96 cm⁻¹.", "The lowest optical vibration's kinetic energy is 81% Ag and 15% O, and the highest one's 60% O and 40% S.", "The structure's symmetry forbids piezoelectricity."]}, "run_times": {"this_property": ["r²SCAN DFPT Γ-point phonons, permittivity and Born charges with their ground state (24 atoms, 54 k-points, further k-points of its own for the field's response): 6 s on one H100 GPU."]}}